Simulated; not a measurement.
{"formula": "NaBrO3", "space_group": "P2_13", "property": "relaxed structure and ground state", "method": {"name": "HSEsol", "program": "dft", "in_general": "The crystal is relaxed with density functional theory in a plane-wave PAW code, using HSEsol, a hybrid of PBEsol with a quarter of exact exchange at short range, with spin. DFT starts from a learned potential's guess (PET-MAD or PET-OMat) where that lies near the starting structure, and from the starting structure too where the guess goes far. A few collinear magnetic orders are tried wherever a moment survives, and the relaxation keeps the starting symmetry unless such an order lowers it. All this is at 0 K, for perfectly ordered crystals, without zero-point energy, spin–orbit coupling, a Hubbard U or long-range dispersion forces. Here r²SCAN relaxes each crystal first and searches its magnetic orders. HSEsol then relaxes it again on a coarser k-mesh, and its energy is corrected to the usual mesh by the change that r²SCAN shows between the two. In HSE06, where we tested it, that leaves an error of about 2 meV per atom in an insulator, and up to 20 in a metal. Where both functionals give a crystal no moments and a gap of over 0.15 eV, and r²SCAN shows that the coarser mesh displaces its structure, that is corrected in the same way.", "caveats": ["HSEsol keeps HSE06's screening length, which HSE06's authors chose partly by its agreement with 13 solids' measured band gaps, and this crystal may have been among them."]}, "values": {"volume_Å3_per_atom": 14.58, "density_g_per_cm3": 3.44, "formation_energy_eV_per_atom": -0.571, "band_gap_eV": 6.49, "least_direct_gap_eV": 6.49, "magnetic_order": "none"}, "structure": {"cell": {"a": 6.631}, "sites": [["Na", "4a", 0.0789, 0.0789, 0.0789], ["Br", "4a", 0.4027, 0.4027, 0.4027], ["O", "12b", 0.0064, 0.2148, 0.4056]], "relaxed_in": "HSEsol", "starting_structure": "a measured one from the Crystallography Open Database", "before_relaxation": {"space_group": "P2_13", "cell": {"a": 6.707}, "sites": [["Na", "4a", 0.0775, 0.0775, 0.0775], ["Br", "4a", 0.4067, 0.4067, 0.4067], ["O", "12b", 0.0085, 0.2118, 0.4036]]}}, "measured": ["Measured at an unlisted temperature: a = 6.707 Å (Abrahams and Bernstein, Acta Crystallographica B 33, 3601, 1977; COD 2106225). The relaxed volume is 3.4% smaller. In the measured cell, the relaxed fractional coordinates put every atom within 0.05 Å of its measured place."], "notes_on_the_results": {"notes": ["Relaxed NaBrO₃: space group P2_13, 20 atoms in the primitive cell, 14.58 Å³ per atom, 3.44 g/cm³", "Neighbours: Na has 6 O (3 at 2.40 and 3 at 2.48 Å) [NaO₆ octahedron, angles 80 to 106°]. Br has 3 O at 1.64 Å [BrO₃ trigonal pyramid]. O has 1 Br at 1.64 Å and 2 Na at 2.40 and 2.48 Å.", "Formation energy: −0.571 eV per atom, from bcc Na (space group Im-3m), solid Br₂ (space group Cmce) and O₂ molecules.", "Magnetism: no moments.", "r²SCAN had relaxed the crystal to 14.85 Å³ per atom.", "Band gap (HSEsol): 6.49 eV, direct, at a point near k = (0.4, 0, 0). On this structure r²SCAN's gap is 5.39 eV, and direct. Here k is in the reciprocal axes of the conventional cell."]}, "run_times": {"this_calculation": ["r²SCAN single point, 4 runs (20 atoms): from 3 s (3×3×3 k-mesh) to 15 s (32 k-points, spin-polarised) on 4 vCPUs (AMD EPYC), summing to 32 s.", "r²SCAN relaxation (20 atoms, 32 k-points, 5 steps): 17 s on 4 vCPUs (AMD EPYC).", "HSEsol relaxation (20 atoms, 3×3×3 k-mesh, 5 steps): 79 s on 16 vCPUs (AMD EPYC).", "r²SCAN single point with band energies, 3 runs (20 atoms, 32 k-points): from 7 s (bands at 7 k-points) to 23 s (bands at 32 k-points) on 4 vCPUs (AMD EPYC), summing to 39 s.", "HSEsol single point with band energies (20 atoms, 3×3×3 k-mesh, bands at 2 k-points): 41 s on 16 vCPUs (AMD EPYC).", "Together these used 38 vCPU-minutes."]}}